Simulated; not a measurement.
{"material": "Tb on ZnS(110)", "family": "semiconductors under one contact", "design": {"semiconductor": "ZnS", "face": "(110)", "contact": "Tb"}, "name": "Tb on ZnS(110)", "semiconductor": "ZnS", "semiconductor_face": "(110)", "contact": "Tb", "contact_structure": "hcp", "contact_space_group": "P6_3/mmc", "spin": "none, so any magnetic order is left out", "terminating_element": null, "segregated_element": null, "method": "Periodic cells of alternating semiconductor and contact, each with two interfaces and its own orientation of the contact, which takes the strain. The learned potential PET-MAD chose each cell's endings and arrangement. Our DFT code then relaxed all but the semiconductor's middle in r²SCAN (PAW, 480 eV). A barrier joins r²SCAN's Fermi level to the bulk's HSE06 band edges through the electrostatic potential in that middle, with spin–orbit coupling in the valence edge. It and the interface energy are means of the cell's two interfaces. The interface energy is against the bulk semiconductor and the strained contact, whose strain energy is the learned potential's, at the chemical potentials given, which are in the middle of any range that is left free, and against the pure element for any added atoms. That with no reservoir has each cell at the potentials that favour it least, of those that the two crystals allow. A relaxation has settled once its forces are under 0.12 eV/Å and the next step promises under 0.03 eV, or once they are under 0.35 eV/Å and two steps have gained under 0.03 eV.", "check_against_measurements": {"summary": "The calculated electron barriers were compared with 84 published values, for cleanly laid metals and a few silicides on 16 semiconductors, and their difference between two semiconductors under one contact was 0.42 eV off (root mean square), or 0.38 eV without two partly finished cases. Diamond, SiC, GaN and ZnO were then set aside, as their barriers had been 0.6 to 1.2 eV off in separate checks of changing the contact, and on the other eleven it was 0.30 eV off, against 0.58 eV for predicting none, with barriers that were 0.16 eV too low on average, and nearly 0.4 eV on ZnS, ZnTe and CdTe. The difference between two contacts on one III–V crystal was worse than predicting none, and so was that between two nitrides or other such compounds on Si or Ge. On Ge, counting a later comparison, six of the seven contacts that were calculated under 0.35 eV measure 0.49 to 0.60. The ordered alloys, InAs, GaSb, AlSb, AlP, BP, BAs, BeTe, CdSe, the polar faces of CdS, compound contacts on any of these but Si and Ge, hole barriers, interface energies and the effect of changing the face are unchecked.", "properties": {"electron barrier": {"bar": "missed, with an error in a change of 0.42 eV, against a bar of 0.40 and 1.50 for predicting no change, once two partly finished cases are counted", "least_change_taken_as_resolved": "0.45 eV"}}, "failed": {"a barrier's change between two contacts on one III–V crystal": "an error in a change of 0.22 eV, against a bar of 0.40 and 0.17 for predicting no change", "a barrier's change between two nitrides or other such compounds on Si or Ge": "an error in a change of 0.36 eV, against a bar of 0.40 and 0.26 for predicting no change"}}, "known_limit": "Where our DFT code holds a lanthanide's 4f shell in the core, it uses pslibrary's PAW files with an added f projector. That projector was set by agreement with VASP, so a repeat in VASP isn't wholly independent.", "notes": ["the 4f electrons of Tb are held in the core, as for a trivalent atom", "every interface is clean and at 0 K; the search lets the outer 3 to 4 Å of each crystal mix, which for a reactive metal can take up most or all of the contact, as that may be only 11 Å thick", "the search is short and can miss the lowest arrangement, and the barriers have no image lowering or band bending", "the k-mesh is shifted to leave out the zone's centre, so states at a band's very edge aren't sampled; a negative barrier means that the Fermi level lies in the band, and its size is rough", "VASP supplied the band edges' small steps from the k-mesh to the true extrema, and the spin–orbit shift", "the learned potential was given Y in place of Tb"], "caution": "Some of these results are doubtful; see the notes after them.", "electron_barrier_eV": 1.14, "hole_barrier_eV": 2.21, "hse06_band_gap_eV": 3.36, "interface_energy_J_per_m2": -5.02, "interface_energy_with_no_reservoir_J_per_m2": -3.68, "values_are": "means over the cells", "cells_without_a_result": 0, "barrier_standard_error_eV": 0.19, "barrier_standard_error_is": "from the difference between a cell's two interfaces", "chemical_potentials_against_the_elements_eV": {"Zn": -0.98, "S": -0.98, "Tb": 0.0}, "cells": [{"contact_face": "(10-10)", "contact_strains_percent": [4.3, -4.3], "area_angstrom2": 41.1, "formula": "S29Tb19Zn22", "electron_barrier_eV": 1.14, "hole_barrier_eV": 2.21, "interface_energy_J_per_m2": -5.02, "rough_electron_barriers_at_the_semiconductors_upper_and_lower_faces_from_the_field_in_its_middle_eV": [0.95, 1.34], "k_mesh": [4, 4, 1], "largest_force_eV_per_angstrom": 0.047, "relaxation_settled": true, "thickest_mixed_layer_angstrom": 4.1, "contact_atoms": 19, "contact_atoms_over_3.6_angstrom_from_the_semiconductors": 6, "structure_from_the_learned_potential": {"lattice_angstrom": [[3.81, 5.388, 0.0], [-3.81, 5.388, 0.0], [1.96, 6.667, 38.358]], "species": ["Tb", "Tb", "S", "S", "Tb", "Tb", "S", "S", "S", "Tb", "Tb", "Zn", "Zn", "Zn", "Zn", "S", "S", "S", "S", "Zn", "Zn", "S", "S", "Zn", "Zn", "S", "S", "Zn", "Zn", "S", "S", "Zn", "Zn", "S", "S", "Zn", "Zn", "S", "S", "Zn", "Zn", "S", "S", "Zn", "Zn", "S", "S", "Zn", "Zn", "Zn", "Zn", "S", "S", "Tb", "S", "S", "Tb", "Tb", "S", "S", "Tb", "Tb", "Tb", "Tb", "Tb", "Tb", "Tb", "Tb", "Tb", "Tb"], "cartesian_positions_angstrom": [[-1.896, 5.911, -16.22], [1.894, 5.913, -16.218], [-0.002, 0.537, -14.324], [-0.005, 5.924, -14.274], [1.93, 5.904, -12.38], [-1.939, 5.905, -12.375], [-1.882, 3.219, -12.36], [1.877, 3.218, -12.36], [-0.002, 6.063, -10.552], [-0.001, 8.734, -10.222], [-0.003, 3.423, -10.124], [2.5, 6.118, -9.45], [-2.509, 6.116, -9.438], [-2.021, 7.947, -7.748], [2.022, 7.948, -7.746], [-0.001, 9.342, -7.632], [-0.002, 4.138, -7.582], [-1.924, 6.741, -5.726], [1.926, 6.742, -5.725], [-3.809, 5.378, -5.71], [0.002, 5.442, -5.67], [0.0, 9.429, -3.81], [0.0, 4.041, -3.81], [1.905, 2.694, -3.81], [1.905, 8.082, -3.81], [-1.905, 6.735, -1.905], [1.905, 6.735, -1.905], [0.0, 0.0, -1.905], [0.0, 5.388, -1.905], [0.0, 9.429, 0.0], [0.0, 4.041, 0.0], [-1.905, 8.082, 0.0], [-1.905, 2.694, 0.0], [-1.905, 6.735, 1.905], [1.905, 6.735, 1.905], [-3.81, 5.388, 1.905], [0.0, 5.388, 1.905], [0.0, 9.429, 3.81], [0.0, 4.041, 3.81], [1.905, 2.694, 3.81], [-1.905, 2.694, 3.81], [-1.89, 6.735, 5.717], [1.89, 6.739, 5.721], [-3.811, 5.401, 5.723], [0.002, 5.379, 5.702], [0.0, 3.931, 7.548], [-0.0, 9.51, 7.686], [-1.835, 8.071, 7.632], [1.836, 8.071, 7.636], [-0.001, 5.296, 9.321], [0.005, 10.932, 9.569], [-1.826, 6.792, 9.571], [1.831, 6.784, 9.57], [0.007, 7.191, 11.606], [-0.012, 4.468, 11.642], [0.002, 9.848, 11.68], [-1.886, 4.506, 13.55], [1.872, 4.505, 13.522], [1.89, 7.198, 13.623], [-1.853, 7.198, 13.634], [0.032, 1.8, 15.661], [0.039, 7.198, 15.733], [1.959, 4.496, 17.101], [-1.833, 4.494, 17.125], [0.041, 9.881, 20.244], [3.855, 9.887, 20.249], [1.952, 7.184, 19.0], [1.932, 12.583, 18.992], [1.956, 4.506, 23.858], [1.955, 9.9, 23.851]]}, "structure_relaxed_in_r2scan": {"lattice_angstrom": [[3.81, 5.388, 0.0], [-3.81, 5.388, 0.0], [1.931, 6.693, 38.396]], "species": ["Tb", "Tb", "S", "S", "Tb", "Tb", "S", "S", "S", "Tb", "Tb", "Zn", "Zn", "Zn", "Zn", "S", "S", "S", "S", "Zn", "Zn", "S", "S", "Zn", "Zn", "S", "S", "Zn", "Zn", "S", "S", "Zn", "Zn", "S", "S", "Zn", "Zn", "S", "S", "Zn", "Zn", "S", "S", "Zn", "Zn", "S", "S", "Zn", "Zn", "Zn", "Zn", "S", "S", "Tb", "S", "S", "Tb", "Tb", "S", "S", "Tb", "Tb", "Tb", "Tb", "Tb", "Tb", "Tb", "Tb", "Tb", "Tb"], "cartesian_positions_angstrom": [[-1.896, 5.897, -16.193], [1.89, 5.9, -16.191], [-0.002, 0.535, -14.282], [-0.003, 5.919, -14.246], [1.896, 5.899, -12.372], [-1.901, 5.899, -12.37], [-1.889, 3.207, -12.297], [1.885, 3.207, -12.296], [-0.001, 6.059, -10.436], [-0.002, 8.73, -10.238], [-0.002, 3.411, -10.143], [2.412, 6.125, -9.42], [-2.419, 6.122, -9.419], [-1.992, 7.963, -7.723], [1.99, 7.963, -7.722], [-0.0, 9.385, -7.638], [-0.001, 4.087, -7.55], [-1.918, 6.74, -5.713], [1.917, 6.74, -5.713], [-3.81, 5.383, -5.712], [-0.001, 5.433, -5.679], [0.0, 9.429, -3.81], [0.0, 4.041, -3.81], [1.905, 2.694, -3.81], [1.905, 8.082, -3.81], [-1.905, 6.735, -1.905], [1.905, 6.735, -1.905], [0.0, 0.0, -1.905], [0.0, 5.388, -1.905], [0.0, 9.429, 0.0], [0.0, 4.041, 0.0], [-1.905, 8.082, 0.0], [-1.905, 2.694, 0.0], [-1.905, 6.735, 1.905], [1.905, 6.735, 1.905], [-3.81, 5.388, 1.905], [0.0, 5.388, 1.905], [0.0, 9.429, 3.81], [0.0, 4.041, 3.81], [1.905, 2.694, 3.81], [-1.905, 2.694, 3.81], [-1.888, 6.733, 5.715], [1.893, 6.734, 5.715], [-3.808, 5.394, 5.722], [0.002, 5.38, 5.698], [0.005, 3.936, 7.548], [0.004, 9.503, 7.683], [-1.831, 8.067, 7.628], [1.84, 8.068, 7.627], [0.007, 5.28, 9.338], [0.007, 10.936, 9.576], [-1.822, 6.774, 9.541], [1.836, 6.774, 9.539], [0.009, 7.243, 11.599], [0.013, 4.509, 11.661], [0.011, 9.907, 11.698], [-1.874, 4.534, 13.565], [1.894, 4.535, 13.57], [1.861, 7.228, 13.603], [-1.832, 7.229, 13.614], [0.015, 1.834, 15.741], [0.024, 7.228, 15.798], [1.936, 4.533, 17.202], [-1.873, 4.52, 17.198], [0.021, 9.909, 20.291], [3.835, 9.915, 20.292], [1.929, 7.21, 19.012], [1.921, 12.608, 18.995], [1.93, 4.535, 24.062], [1.929, 9.911, 24.027]]}}], "notes_on_the_results": {"notes": ["in cell 1 the two interfaces together are rich in the semiconductor's anions, as the search could choose among a face's endings and add atoms; a real contact with fewer to draw on could have another barrier", "in its cell the two crystals have mixed, so the interface isn't abrupt: the barrier there is that of the mixed layer found, and not of the contact's own crystal and face, and the interface energy includes the heat of that reaction, as far as this thin cell and short search let it go", "the search could add or remove atoms at the chemical potentials given, as if from a reservoir, and the interface energy includes what that gained; had the two crystals been their only source, with pure elements left over, the same cells would give −3.68 J/m², or less if those elements reacted in turn", "the calculated gap is 0.2 to 0.4 eV narrower than the measured one"]}, "run_times": ["structure search with the learned potential PET-MAD, 4 runs (70 to 198 atoms): 249 to 793 s each on 16 vCPUs (AMD EPYC, Intel Xeon).", "r²SCAN relaxation in our DFT code (70 atoms): 65 s on 16 vCPUs (AMD EPYC).", "r²SCAN single point in our DFT code (70 atoms): 175 s on 16 vCPUs (AMD EPYC)."]}